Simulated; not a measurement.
{"formula": "Cs4HfS4", "space_group": "I-42m", "property": "orbital make-up of the electronic states", "method": {"name": "r²SCAN+rVV10, with Löwdin's projections of the states", "program": "our DFT code", "known_error": "In our tests on 61 crystals, our DFT code and VASP agreed within 0.05 eV on a centre and 1 point on a share nine times in ten, but another choice of orbitals often changes a share by 10 to 60% of itself, and typically moves a centre by 0.1 eV, or by 0.3 for an early metal's d and 0.7 for a metal's p."}, "notes": ["Our DFT code projects the states on free atoms' orbitals, made orthogonal by Löwdin's method, and our own script averages over energy, so counts and shares are approximate.", "A shell's centre is the mean energy of the middle 80% of its filled states, over all its element's atoms, and its marks are the means around their 10% and 90% points. Its count includes its share of the bonds, so a formally empty shell has one too.", "Energies are from the valence-band top, and states are counted down to −17 eV. A shell may have gaps between its marks, so its centre is a mean and needn't be a level. Weight in a distant band can pull a mark far out, and the centre too.", "The shares of the highest filled and the lowest empty state are means over any states that are degenerate with them. Those within 0.3 eV can differ, since a flatter band nearby can outweigh that state.", "The empty d shell of Cs isn't projected on, so the other atoms' shares take in part of that weight.", "These states are calculated without spin–orbit coupling, which would split Cs 5p and Hf 5d.", "The remaining notes are on the crystal's structure and ground state.", "The gap in r²SCAN+rVV10 is typically 20 to 30% too narrow, by our tests."], "caution": "Some of these results are doubtful; see the notes after them.", "values": {"filled_shells": {"Cs 5p": {"electrons_per_atom": 6.0, "centre_eV": -7.82, "lower_mark_eV": -8.3, "upper_mark_eV": -7.6}, "Hf 5d": {"electrons_per_atom": 2.8, "centre_eV": null, "lower_mark_eV": null, "upper_mark_eV": -1.2}, "S 3p": {"electrons_per_atom": 5.0, "centre_eV": -0.93, "lower_mark_eV": -1.8, "upper_mark_eV": -0.1}}, "shares_within_0.3_eV_of_the_valence_band_top_percent": {"S 3p": 96, "the rest": 4}, "shares_within_0.3_eV_of_the_conduction_band_bottom_percent": {"Hf 5d": 26, "S 3p": 6, "the rest": 68}, "shares_of_the_highest_filled_state_percent": {"S 3p": 96, "the rest": 4}, "shares_of_the_lowest_empty_state_percent": {"Hf 5d": 26, "S 3p": 6, "the rest": 68}}, "structure": {"cell": {"a": 7.013, "c": 13.825}, "sites": [["Cs", "8i", 0.1923, 0.1923, 0.3545], ["Hf", "2a", 0, 0, 0], ["S", "8i", 0.1953, 0.1953, 0.1014]], "relaxed_in": "r²SCAN+rVV10", "starting_structure": "a calculated one from the Alexandria database"}, "ground_state": {"method": "r²SCAN+rVV10", "program": "our DFT code", "energy_above_hull_meV_per_atom": 48, "magnetic_order": "none"}, "notes_on_the_results": {"notes": ["Part of Hf 5d lies far down, among the s bands, which pull its lower mark down to −10.0 eV, and can pull its centre too, which comes out at −2.13 eV, so neither is given as a value.", "The highest energy at which Cs 5p holds most of the states is −7.45 eV, and the next band begins 5.10 eV above that.", "The rest of the states lies in shells that aren't named, such as most elements' outer s, or in no orbital, as between the atoms. At the conduction-band bottom it is so large that the named shells are a poor description. Most metals' empty p shells aren't projected on, so their neighbours' counts and shares take in part of that weight.", "The remaining notes are on the crystal's structure and ground state.", "The crystal lies 48 meV per atom above another structure of this formula, one built by analogy with a form of Cs₄HfO₄, in space group P2_1/c."]}, "run_times": {"this_property": ["Our DFT code, r²SCAN+rVV10 single point with density of states (9 atoms, 4×4×4 k-mesh, 9×9×9 k-mesh for the density of states): 15 s on 16 vCPUs (AMD EPYC)."]}}